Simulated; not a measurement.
{"title": "Selective deposition: binding and first reactions of PhNMe₂ [N,N-dimethylaniline] on amorphous HfO₂ with 6.7 OH per nm²", "series": [{"series": "Selective deposition: PhNMe₂ [N,N-dimethylaniline] on each surface", "what_changes": "the surface"}, {"series": "Selective deposition: each inhibitor on amorphous HfO₂ with 6.7 OH per nm²", "what_changes": "the inhibitor"}], "method": {"slab": "The slab was cut from a glass that the learned potential PET-MAD-S 1.6 quenched from the melt, and that r²SCAN+rVV10 relaxed to zero stress. Its lower part is held, and carries three split water molecules. That potential placed the water, and annealed the slab, and r²SCAN+rVV10 then chose among several forms. For this record DFT relaxed all but the 49 held atoms of the slab's 105 (Hf₂₈H₁₄O₆₃), in a periodic cell of 11.05 by 10.82 Å at 92° (1.19 nm²) that is 35 Å high.", "dft": "Plane-wave PAW DFT, with a cutoff of 540 eV (around which the plane waves fade out), the Γ point alone, Gaussian smearing of 0.01 eV and a dipole correction. Each gas is one molecule in a box, at the same cutoff. Structures were converged on r²SCAN+rVV10's own forces, to 0.03 eV/Å unless a doubt says otherwise, by our optimiser, in which a learned potential only chooses the next point. Each energy is then a single point with a search for lower electronic states, magnetic ones included. The values in HSE06-D3(BJ), optB88-vdW, rev-vdW-DF2 and ωB97M-V are such single points on r²SCAN+rVV10's structures, and not those methods' own minima or saddles.", "search_for_poses": "Poses of the whole molecule were proposed by the learned potential PET-MAD-S 1.6.0 and another learned potential, from 240 starts and by brief heating. DFT relaxed 6 of the lowest. The bound state is the lowest that stayed whole, of those and of the reactions' own starts, and a lower one may exist.", "search_for_reactions": "None of the sorts of reaction that we search suits this molecule and face, so only its binding was calculated. That doesn't show that it can't react.", "states": "All of these are r²SCAN+rVV10's, unless a key names another method. An atom's number is its place in the cell, and a bonded neighbour is any atom within about 1.3 times the sum of the covalent radii, which at a saddle can be a mere contact. An imaginary wavenumber is from DFT's curvature along a direction that the optimiser's model gave, so its size is a lower limit. A slab's gap and edges are those of the whole thin slab at its k-points, surface states and underside included, so they aren't the material's own. Where a molecule has no bound empty level, its LUMO is a state of its box. The dipole is the whole cell's, and is positive where its positive end is on top. Positions are those of the molecule and the atoms that hold it, with the vacuum along +z."}, "known_errors": ["This method's transition states missed our check against measurements: r²SCAN+rVV10 put 18 of 19, mostly of small molecules on silicon and metals, lower against the gas than experiments do, and was off by 0.38 eV on average (76% of their mean size, or 3.7 decades in a rate at 250 °C), and rev-vdW-DF2 by 0.30 eV (59%). A second check judged r²SCAN+rVV10's mean errors by pass marks that we fixed beforehand. Its measurements are mostly of small molecules, and its desorptions mostly of weakly bound ones, near 200 K. The 55 free-energy barriers to desorption from metals were 22% off, mostly too high, which passes, but is no better than guessing one value for all (rev-vdW-DF2 was 30% off, mostly too low, and misses). Without Au and Ag r²SCAN+rVV10's error is 32%, which would miss. The 31 on bare oxides and graphite were 18% off, which passes (rev-vdW-DF2 was 29% off, and misses). The 20 prefactors of desorption were 1.5 decades off, mostly too high, which only just passes, but is no better than guessing one value for all. The 16 free-energy barriers to a first reaction on metals were 26% off, mostly too low, which misses (rev-vdW-DF2 was 26% off, mostly too low, and misses). The 14 free-energy barriers to a layer's decomposition on metals were 51% off, mostly too high, which misses, and is no better than guessing one value for all (rev-vdW-DF2 was 50% off, and misses). The worst was four times too high, in a perfect layer that left its fragments no free site, and 3 more layers gave no value. The 10 chances that a precursor reacts at a collision were 4.2 decades off, too high in 8, which misses, and is no better than guessing one value for all (rev-vdW-DF2 was 4.0 decades off, too high in 8, and misses). About half of those references are our estimates from the dose that saturates a face, whereas the calculation is for its best site. The 12 chances that H₂ or CH₄ reacts at a collision with a metal were 1.6 decades off, too high in 12, which passes (rev-vdW-DF2 was 1.0 decades off, too high in 10, and passes). The 43 full layers' densities were 27% off, which misses. On metals the outcome was right for 42 of 43 molecules that react on heating, and 18 of 27 that leave whole, which misses. Another 5 of its slowest cases hadn't ended. No rate was checked for a precursor of Mo, Ru or Hf, on a native oxide, or for any precursor on a layer.", "In r²SCAN+rVV10, 39 bound states moved by 0.02 eV on average (1% of the binding), and by 0.2 eV at most. The tops of 34 fastest reactions moved by 0.11 eV (11% of the barrier): four were lower by 0.1 to 0.5 eV, and three were higher, the worst by 0.8 and 1.2 eV. Once a slower reaction's top fell by 0.5 eV, which made it the fastest. Both searches share their potentials and their rules for sites, so they can miss the same path.", "Outside the rates, energies are electronic ones, extrapolated to no smearing, with no zero-point, thermal or entropy terms and no spin–orbit coupling. They hold for this slab and coverage, and the slab's size wasn't varied for this case.", "The face is one ideal slab, without steps, defects or impurities other than any that its description names, and it carries one such molecule in each cell.", "These are calculated steps on ideal slabs, and no forecast of whether or where a film grows, even where the methods agree. A rule that we built on such steps called 22 of 50 published cases of selective deposition rightly (44%), where always saying “no selectivity” gets 25."], "doubts": ["This is one patch of 1.2 nm² of one glass, whose sites differ from each other and from other patches'."], "binding": {"value": {"quantity": "adsorption energy, which is negative where it binds. With its sign turned it's the barrier to desorption, if none lies in the way of adsorption", "eV": {"r²SCAN+rVV10": -1.23, "HSE06-D3(BJ)": -1.33, "optB88-vdW": -1.25, "rev-vdW-DF2": -0.96, "ωB97M-V": -1.39}, "agreement": "The slab's 5 methods with dispersion agree on the sign, and span 0.43 eV, or 35% of r²SCAN+rVV10's value."}, "relaxed_poses_above_the_lowest_in_r²SCAN+rVV10_eV": "0.00, 0.00, 0.01, 0.07, 0.10, 0.16. These are the relaxations' own energies, before any search for a lower magnetic state.", "held_by": "1 bond between its N and the face's Hf", "shortest_distances_Å": {"its N to the face's Hf": 2.76}, "its_most_stretched_bond": "N–C, by 3%", "states": {"the surface alone": {"bonded_neighbours_Å": {"Hf73": "O59 1.95, O63 2.05, O76 2.08, O77 2.09, O66 2.20, O67 2.23"}, "bader_charges_e": {"Hf73": 2.67}, "gap_eV": {"r²SCAN+rVV10": 4.29, "HSE06-D3(BJ)": 5.31}, "band_edges_from_the_vacuum_eV": {"r²SCAN+rVV10": {"highest_filled": -5.69, "lowest_empty": -1.4}, "HSE06-D3(BJ)": {"highest_filled": -6.39, "lowest_empty": -1.07}}, "dipole_e_Å": 0.45}, "the free molecule": {"bonded_neighbours_Å": {"N107": "C109 1.38, C108 1.45, C106 1.45", "C108": "H119 1.09, H120 1.09, H118 1.10, N107 1.45"}, "bader_charges_e": {"N107": -1.19, "C108": 0.42}, "homo_lumo_gap_eV": {"r²SCAN+rVV10": 4.02, "HSE06-D3(BJ)": 4.66}}, "the bound molecule": {"bonded_neighbours_Å": {"Hf73": "O59 1.99, O63 2.06, O76 2.07, O77 2.11, O66 2.20, O67 2.27, N107 2.76", "N107": "C109 1.43, C108 1.47, C106 1.49, Hf73 2.76", "C108": "H120 1.09, H119 1.09, H118 1.10, N107 1.47"}, "bader_charges_e": {"Hf73": 2.69, "N107": -1.09, "C108": 0.34, "sum over the atoms from the gas": 0.04}, "gap_eV": {"r²SCAN+rVV10": 4.05, "HSE06-D3(BJ)": 5.1}, "dipole_e_Å": 0.7}}, "vibrations": {"method": "r²SCAN+rVV10, harmonic, with imaginary wavenumbers written as negative", "moving_atoms": "C8H11N", "zero_point_energy_less_the_reactants_eV": 0.07, "wavenumbers_per_cm": [3211, 3179, 3173, 3168, 3158, 3149, 3145, 3099, 3094, 2995, 2981, 1631, 1611, 1523, 1507, 1497, 1486, 1482, 1471, 1447, 1415, 1371, 1349, 1286, 1210, 1184, 1179, 1177, 1165, 1108, 1105, 1051, 1026, 1017, 1007, 983, 927, 919, 843, 797, 759, 723, 629, 574, 554, 482, 430, 411, 377, 342, 315, 286, 204, 174, 128, 88, 81, 74, 46, 31]}, "positions_Å": "O59 6.69 10.47 13.55; O63 8.55 12.54 14.29; O66 6.27 12.70 15.15; O67 7.92 8.74 14.87; Hf73 7.62 10.97 15.24; O76 9.64 10.48 15.31; O77 6.09 10.62 16.65; C106 10.11 12.15 17.54; N107 8.70 11.70 17.68; C108 8.71 10.37 18.32; C109 7.97 12.69 18.41; C110 7.26 12.40 19.58; C111 6.71 13.43 20.34; C112 6.87 14.76 19.95; C113 7.51 15.04 18.75; C114 8.03 14.02 17.97; H115 10.16 13.00 16.87; H116 10.70 11.34 17.12; H117 10.50 12.44 18.52; H118 9.15 10.42 19.33; H119 9.31 9.70 17.72; H120 7.70 9.96 18.39; H121 7.15 11.38 19.92; H122 6.19 13.19 21.25; H123 6.51 15.56 20.59; H124 7.60 16.07 18.40; H125 8.48 14.25 17.01"}, "rates": {"about": "Rates are by transition-state theory, from each named method's energies on r²SCAN+rVV10's structures, with a value for each temperature. The spread is the range of the methods' logarithms. rev-vdW-DF2 and optB88-vdW are close kin, so their agreement shows little. Gases are ideal, with their translation, rigid rotation, symmetry number and spin. Calculated vibrations are r²SCAN+rVV10's harmonic ones, of the whole molecule and of the surface's light atoms that it engages. A small imaginary one counts as real, and any under 50 cm⁻¹ is raised to that. Every site is taken to cover 0.2 nm², to match the calculated one, to ignore its neighbours and to trap each molecule that strikes it while it's empty. Desorption follows from that by detailed balance. “At once” marks a constant over kT/h, about 10¹³ s⁻¹, where this theory fails and no spread is given. Tunnelling, other conformers and a weakly bound molecule's free gliding are left out, so the spread isn't the whole error. These are single steps on an ideal face, and not rates of growth.", "celsius": [150, 250, 350, 450], "gas_pressure_Pa": 10, "log10_collisions_with_a_site_per_second": [4.4, 4.3, 4.3, 4.3], "the_whole_molecule": {"vibrations": "calculated", "entropy_of_adsorption_J_per_mol_K_at_250_C_and_1_bar": -203, "desorption": {"log10_prefactor_per_second_at_250_C": 18.7, "arrhenius_activation_energy_eV_at_250_C": {"r²SCAN+rVV10": 1.11, "rev-vdW-DF2": 0.84, "optB88-vdW": 1.13, "HSE06-D3(BJ)": 1.21, "ωB97M-V": 1.27}, "log10_rate_constant_per_second": {"r²SCAN+rVV10": [5.5, 8.0, 9.7, 10.9], "rev-vdW-DF2": [8.7, 10.6, 11.9, 12.8], "optB88-vdW": [5.3, 7.8, 9.6, 10.8], "HSE06-D3(BJ)": [4.3, 7.0, 8.9, 10.2], "ωB97M-V": [3.6, 6.5, 8.5, 9.8], "spread": [5.1, 4.1, 3.4, 3.0]}}, "log10_share_of_sites_taken_if_it_did_not_react": {"r²SCAN+rVV10": [-1.2, -3.7, -5.5, -6.7], "rev-vdW-DF2": [-4.3, -6.3, -7.6, -8.6], "optB88-vdW": [-0.9, -3.5, -5.3, -6.6], "HSE06-D3(BJ)": [-0.2, -2.7, -4.6, -6.0], "ωB97M-V": [-0.1, -2.2, -4.2, -5.6], "spread": [4.2, 4.1, 3.4, 3.0]}}}, "run_times": ["placing of the adsorbate's starts, by geometry alone: 4 s on 4 vCPUs (Intel Xeon).", "relaxations with a learned potential, and not DFT, 2 runs (125 atoms): 2 to 43 s each on one shared H100.", "anneals by molecular dynamics, and relaxations with a learned potential, and not DFT (125 atoms): 13 s on one shared H100.", "search for poses with the learned potential PET-MAD-S 1.6.0 and D3 (125 atoms): 1,537 s on 16 vCPUs (AMD EPYC).", "r²SCAN+rVV10 relaxation, with the learned potential PET-MAD choosing the steps, 8 runs (105 to 125 atoms): 51 to 131 s each on 16 vCPUs (AMD EPYC, Intel Xeon).", "r²SCAN+rVV10 single point, with a search for lower electronic states, 3 runs (105 to 125 atoms): 91 to 210 s each on 16 vCPUs (AMD EPYC).", "r²SCAN+rVV10 relaxation of a molecule in the DFT code, with the learned potential PET-MAD choosing the steps (20 atoms): 29 s on 8 vCPUs (AMD EPYC).", "r²SCAN+rVV10 single point of a molecule in the DFT code, with a search for lower electronic states (20 atoms): 52 s on 8 vCPUs (AMD EPYC).", "r²SCAN+rVV10 force constants by finite differences in the DFT code, 3 runs (125 atoms): 622 to 736 s each on 16 vCPUs (AMD EPYC).", "r²SCAN+rVV10 force constants by finite differences in the DFT code (20 atoms): 625 s on 8 vCPUs (AMD EPYC).", "rev-vdW-DF2 single point, with a search for lower electronic states, 2 runs (105 to 125 atoms): 53 to 72 s each on 16 vCPUs (AMD EPYC).", "optB88-vdW single point, with a search for lower electronic states, 2 runs (105 to 125 atoms): 46 to 63 s each on 16 vCPUs (AMD EPYC).", "HSE06-D3(BJ) single point, with a search for lower electronic states (105 atoms): 24 s on one H200.", "ωB97M-V single point, with a search for lower electronic states (105 atoms): 50 s on one H200.", "rev-vdW-DF2 single point of a molecule in the DFT code, with a search for lower electronic states (20 atoms): 24 s on 8 vCPUs (AMD EPYC).", "optB88-vdW single point of a molecule in the DFT code, with a search for lower electronic states (20 atoms): 27 s on 8 vCPUs (AMD EPYC).", "HSE06-D3(BJ) single point of a molecule in the DFT code, with a search for lower electronic states (20 atoms): 11 s on one H100.", "ωB97M-V single point of a molecule in the DFT code, with a search for lower electronic states (20 atoms): 16 s on one H100.", "HSE06-D3(BJ) single point, with a search for lower electronic states (125 atoms): 22 s on one H100.", "ωB97M-V single point, with a search for lower electronic states (125 atoms): 52 s on one H100."]}